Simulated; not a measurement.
{"fragment": "F", "formula": "F", "face": "NiSi(010)", "about": "Part of a network of reactions for the thermal atomic layer deposition of NiSi on itself. The slab was cut from the crystal at rev-vdW-DF2's lattice (a = 5.156, b = 3.364, c = 5.600 Å), and is 6.7 Å thick, with its lowest 40% of atoms held and Ni and Si outermost. In rev-vdW-DF2 its surface energy is 16% above that of the lowest face that was tried, (111), at chemical potentials midway between those of the film's equilibria with its two neighbouring solids. In rev-vdW-DF2's tests of this slab with Cl, CO and an adatom, a finer k-mesh than the energies' moved an energy of adsorption by up to 0.01 eV (0.9%), a wider cell (where the site was the same) by 0.05 eV (3.9%), and more held layers by 0.03 eV (2.3%), where the percentages are of those energies' mean size. Large adsorbates in the wide cell also shift the top atoms sideways, by up to 0.5 Å, which those tests don't cover. ", "method": "Plane-wave PAW DFT. rev-vdW-DF2 made the structures and vibrations, from starts that learned potentials proposed, and r²SCAN+rVV10, optB88-vdW and RPBE are single points on those structures. optB88-vdW is close kin to rev-vdW-DF2, so their agreement shows little, and RPBE has no dispersion, so it binds large fragments too weakly. A star marks what is adsorbed. Each fragment is alone in its cell on a clean face, where a film that grows is crowded and rough. Energies are electronic, with no zero-point energy unless they say so. The slab is Ni40Si40, with its lowest 32 atoms held, in a cell of 1.16 nm² by 22.5 Å, with a dipole correction. Its k-mesh is 2×2 shifted for structures and 3×3 shifted for energies, which are extrapolated from a Gaussian smearing of 0.2 eV. Each energy had a search for lower electronic states. rev-vdW-DF2's also tested for a magnet, and the other methods have spin only where it found one. Free molecules and solids were relaxed in rev-vdW-DF2 too, in cells and meshes of their own, and each method has one cutoff for them and the slab. Atoms count as bonded within 1.22 times the sum of their covalent radii plus 0.1 Å, and hollows of different stacking aren't told apart. Wavenumbers are with the slab held still, so by the reduced mass the stretch of a bond to one of its atoms is too low, by up to about half where that atom is much the lighter.", "search": "The learned potential PET-MAD relaxed 32 starts, which were made by docking it at random sites. Another learned potential relaxed 48 more starts. DFT relaxed 3 of the proposed structures.", "known_errors": ["Against 9 binding energies of H, O and small molecules on Ru, Rh and Ir, derived from measurements, the mean absolute error was 0.33 eV (29% of the mean size) in rev-vdW-DF2, 0.49 (43%) in r²SCAN+rVV10, 0.33 (29%) in optB88-vdW and 0.29 (25%) in RPBE. In rev-vdW-DF2, all of them were too strong. RPBE's error is mostly that of NH₃ and two alkanes, which it binds too weakly or not at all. In rev-vdW-DF2, 7 differences between them of over 0.2 eV (0.61 on average) were 25% off, and 100% had the right sign. So rev-vdW-DF2 missed our pass mark (0.2 eV and 25%, with differences under 50% off and 85% right in sign). Trends between faces are barely tested. No measured case had a halogen, a precursor or a large ligand, or was on Mo or a compound.", "A random 75 early fragments were searched again, about three times as hard and from another seed. In rev-vdW-DF2 that found a state over 0.1 eV lower (3% of a mean formation energy) in 6 of them, by at most 0.8 eV. The larger ones among them had had about 50 to 65 starts on PET-MAD, where later ones have 112."], "adsorption_energy_eV": {"reaction": "F(g) → F*", "unpaired_electrons_in_the_gas": 1, "rev-vdW-DF2": -5.47, "r²SCAN+rVV10": -5.46, "optB88-vdW": -5.44, "RPBE": -4.99, "range": "0.48 eV, 9% of their mean size (0.03 eV without RPBE)", "signs": "agree"}, "formation_energy_eV": {"reaction": "HF(g) → F* + 0.5 H2(g)", "rev-vdW-DF2": -1.58, "r²SCAN+rVV10": -1.79, "optB88-vdW": -1.65, "RPBE": -1.31, "range": "0.48 eV, 30% of their mean size (0.21 eV without RPBE)", "signs": "agree"}, "desorption": {"about": "Whole, by detailed balance with an ideal gas, assuming that every collision sticks with no barrier, on 15 sites a nm². It may react sooner. The adsorbate's atoms vibrate harmonically on a rigid slab, with imaginary modes and those under 50 cm⁻¹ raised to that, which understates the entropy of what is loosely bound.", "°C": [200, 300, 400], "rev-vdW-DF2_zero_point_change_on_adsorbing_eV": 0.05, "free_energy_of_adsorption_at_10_Pa_eV": {"rev-vdW-DF2": [-4.45, -4.24, -4.03], "r²SCAN+rVV10": [-4.44, -4.23, -4.02], "optB88-vdW": [-4.42, -4.21, -4.0], "RPBE": [-3.97, -3.76, -3.55]}, "log10_rate_constant_per_s": {"rev-vdW-DF2": [-43.1, -33.0, -26.0], "r²SCAN+rVV10": [-43.0, -33.0, -25.9], "optB88-vdW": [-42.8, -32.8, -25.8], "RPBE": [-38.0, -28.9, -22.4], "range": [5.1, 4.1, 3.6], "range_without_RPBE": [0.3, 0.2, 0.2]}}, "in_rev-vdW-DF2": {"bonded": "F to 1 Si", "bonds_to_the_slab_Å": {"F1–Si(s)": [1.63]}, "bader_charge_e": -0.88, "work_function_eV": {"clean": 5.01, "with_it": 5.17}, "largest_move_of_a_slab_atom_Å": 0.11, "wavenumbers_cm-1": "128 146 603", "poses_and_their_eV_above_it_on_the_structures_mesh": [["F to 1 Si", 0.0], ["F to 2 Ni", 1.67]], "structure_Å": "F1 0.00 0.00 1.53; Si(s) 0.66 0.21 0.06"}, "run_times": ["a search for a fragment's poses with the learned potential PET-MAD (81 atoms): 85 s on 16 vCPUs (AMD EPYC).", "relaxations with a learned potential, and not DFT (81 atoms): 5 s on one shared H100.", "rev-vdW-DF2 relaxation of a slab, 4 runs (80 to 81 atoms): 40 to 143 s each on 16 vCPUs (AMD EPYC, Intel Xeon).", "rev-vdW-DF2 single point on a slab, with a search for lower electronic states, 3 runs (80 to 81 atoms): 25 to 890 s each on 16 vCPUs (AMD EPYC, Intel Xeon).", "r²SCAN+rVV10 single point on a slab, with a search for lower electronic states, 2 runs (80 to 81 atoms): 222 to 243 s each on 16 vCPUs (Intel Xeon).", "optB88-vdW single point on a slab, with a search for lower electronic states, 2 runs (80 to 81 atoms): 48 to 54 s each on 16 vCPUs (Intel Xeon).", "RPBE single point on a slab, with a search for lower electronic states, 2 runs (80 to 81 atoms): 28 to 108 s each on 16 vCPUs (AMD EPYC, Intel Xeon).", "rev-vdW-DF2 force constants of an adsorbate by finite differences in the DFT code (81 atoms): 64 s on 16 vCPUs (AMD EPYC)."]}